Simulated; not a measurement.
{"formula": "CaLaCo4As4", "space_group": "P4/mmm", "property": "magnetic ground state among collinear orders", "method": {"name": "r²SCAN", "program": "dft", "known_error": "On metals of V to Ni other than oxides and halides in our tests, it told rightly whether a magnet has a net moment or is an antiferromagnet in 82 of 96, made strong magnets' net moments 14% too large on average, and gave moments to 13 of 22 that have no magnetic order. Its competing phases and elements may have used any of our builds. Put on one zero, their energies agreed within 0.13 meV per atom in nine of ten, but about one magnetic run in fifty ended in another state."}, "notes": ["The moments are spins alone, and a site's is that within a sphere whose radius is about 0.4 of its atom's shortest bond.", "Moments that are too large can reverse the polarisation's sign, as they do in iron.", "r²SCAN puts the magnetic metals Cr, Fe and Co too low in energy beside many of their compounds, so one that has been made can seem unstable, most of all where that element is among its competing phases.", "In our tests r²SCAN made most magnetic metals' net moments too large, a few by over half. A weak moment can be several times too large, and even a large one may not be real."], "caution": "Some of these results are doubtful; see the notes after them.", "values": {"magnetic_order": "ferromagnetic", "kind_of_order_is_decided_in_this_method": false, "net_moment_μB_per_formula_unit": 3.75, "magnetisation_T": 0.26, "site_moments_μB": {"La": 0.04, "Co": 0.95}, "spin_polarisation_at_fermi_level_percent": -13, "list_of_orders": [{"order": "parallel spins", "energy_meV_per_magnetic_atom": 0}, {"order": "spins opposed in none of the Co–Co pairs at 2.85 Å, all at 5.01 Å and none at 5.31 Å", "energy_meV_per_magnetic_atom": 6.0}, {"order": "spins opposed in none of the Co–Co pairs at 2.85 Å, none at 5.01 Å and all at 5.31 Å", "energy_meV_per_magnetic_atom": 7.7}, {"order": "spins opposed in none of the Co–Co pairs at 2.85 Å, all at 5.01 Å and all at 5.31 Å", "energy_meV_per_magnetic_atom": 14.4}, {"order": "spins opposed in all of the Co–Co pairs at 2.85 Å, none at 5.01 Å and none at 5.31 Å (0.7 μB on Co)", "energy_meV_per_magnetic_atom": 167}]}, "structure": {"cell": {"a": 4.034, "c": 10.32}, "sites": [["Ca", "1a", 0, 0, 0], ["La", "1d", 0.5, 0.5, 0.5], ["Co", "4i", 0, 0.5, 0.2428], ["As", "2g", 0, 0, 0.354], ["As", "2h", 0.5, 0.5, 0.1326]], "relaxed_in": "r²SCAN", "starting_structure": "a calculated one, made by putting other elements into a structure from the Materials Project or the Crystallography Open Database and relaxing it with the learned potential PET-OMat"}, "ground_state": {"method": "r²SCAN", "program": "dft", "energy_above_hull_meV_per_atom": 33}, "notes_on_the_results": {"notes": ["By their coarse meshes of k-points, the list's energies can be several meV off.", "The polarisation is averaged over about 0.1 eV, and is negative since it favours the minority spin.", "The magnetic order is undecided, since the lowest states are too close to rank with confidence. One of them has opposed spins and no net moment, and the values are for another.", "This is the lowest state found from 14 collinear starts. The list's distances and energies, per Co, are from rougher runs with fewer k-points, on the structure relaxed from parallel spins. With the full k-points, and relaxed only where that promised a gain, the best other state lies 3.6 meV per Co higher. The list leaves out further states, from +33 up."]}}